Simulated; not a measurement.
{"formula": "CdZnSe2", "space_group": "R3m", "property": "point defect", "of": {"defect": "Se on Cd's site"}, "method": {"name": "r²SCAN+rVV10 supercell at one k-point, searched from several starting structures in PBEsol, corrected for its size, and set against HSE06's band edges", "program": "VASP 6.6.1, with our DFT code for the band edges and the permittivity, and pydefect 0.10.1 for the correction"}, "notes": ["Charges from +4 to −2 were calculated, in a supercell of 48 atoms whose images lie 11.0 Å apart. There, at one mean-value k-point, away from Γ, VASP relaxed 29 defect structures with PBEsol, and then, with r²SCAN+rVV10, the best at each charge that the defect held. A relaxation stops, often at its first step in the second functional, once it is predicted to gain under 4 meV more in the first or 8 meV in the second, and that gain is counted. One that runs out of steps may have up to 50 meV left. The size correction (after Kumagai and Oba) uses a static permittivity of 9.6 to 10.0 by axis.", "The remaining notes are on the crystal's structure and ground state.", "The gap in r²SCAN+rVV10 is typically 20 to 30% too narrow, by our tests."], "caution": "Some of these results are doubtful; see the notes after them.", "structure": {"cell": {"a": 4.135, "c": 20.51}, "sites": [["Cd", "3a", 0, 0, 0], ["Zn", "3a", 0, 0, 0.4974], ["Se", "3a", 0, 0, 0.1282], ["Se", "3a", 0, 0, 0.6161]], "relaxed_in": "r²SCAN+rVV10", "starting_structure": "a calculated one from the Materials Project"}, "values": {"host_band_gap_eV": 1.73, "stable_charges": [2, 1, 0, -2], "further_charges_may_be_stable": true, "transition_levels": [{"charges": "+2/+1", "above_valence_band_eV": 0.2, "below_conduction_band_eV": 1.53}, {"charges": "+1/0", "above_valence_band_eV": 0.5, "below_conduction_band_eV": 1.23}, {"charges": "0/-2", "above_valence_band_eV": 1.47, "below_conduction_band_eV": 0.26}], "formation_energy_with_fermi_level_at_valence_band_top_eV": {"+2": 0.82, "+1": 1.02, "0": 1.51, "-1": 3.02, "-2": 4.45}, "formation_energy_with_fermi_level_in_mid_gap_eV": 1.51, "growth_for_these_energies": {"favours_the_defect": "most", "chemical_potentials_from_elements_at_0_K_eV": {"Se": 0.0, "Cd": -1.45}, "in_equilibrium_with": ["the phases into which the crystal would decompose, in its place", "elemental Se", "solid CdSe from the Materials Project"]}, "opposite_growth": {"chemical_potentials_from_elements_at_0_K_eV": {"Se": -1.45, "Cd": 0.0}, "in_equilibrium_with": ["the phases into which the crystal would decompose, in its place", "elemental Cd", "solid CdSe from the Materials Project"], "adds_to_formation_energy_eV": 2.91}, "unpaired_electrons": {"+2": 0, "+1": 1, "0": 0, "-2": 0}, "capture_of_a_carrier": {"charge_before": 1, "captures": "electron", "zero_phonon_line_eV": 1.23, "relaxation_energy_eV": 0.58, "mean_phonon_energy_meV": 19, "huang_rhys_factor": null, "classical_barrier_to_nonradiative_capture_eV": 0.18, "emission_peak_if_radiative_eV": 0.65, "emission_width_at_300_K_eV": 0.42}}, "ground_state": {"method": "r²SCAN+rVV10", "program": "our DFT code", "energy_above_hull_meV_per_atom": 27, "magnetic_order": "none"}, "notes_on_the_results": {"notes": ["Aligned by the mean electrostatic potential, HSE06's valence-band top lies 0.29 eV below r²SCAN+rVV10's, and its conduction-band bottom 0.27 eV above r²SCAN+rVV10's, whose gap is 1.17 eV with the supercell's settings. Unless it is said below, a deep level stays put while those edges move, so its depth changes by that edge's shift.", "The level (0/−2) takes more than one electron at once, but there the charge −1 lies 0.04 eV higher, so near that a negative U isn't shown.", "At a charge of +2, it has 4 Se at 2.49 to 2.88 Å, where Cd had 4 Se at 2.60 to 2.63 Å. At a charge of +1, with one unpaired electron and 81% of the atoms' spin on two Se, it has 4 Se at 2.48 to 2.97 Å, where Cd had 4 Se at 2.60 to 2.63 Å, and lies 0.6 Å off the site. At a charge of 0, it has 3 Se at 2.51 to 2.57 Å, where Cd had 4 Se at 2.60 to 2.63 Å (of which 1 Se is now 3.58 Å away), and lies 1.0 Å off the site. At a charge of −2, it has 1 Se at 2.39 Å and 1 Zn at 2.42 Å, where Cd had 4 Se at 2.60 to 2.63 Å (of which 3 Se are now 3.03 to 3.58 Å away), and lies 1.7 Å off the site, and one Se atom has moved 1.0 Å away from the defect's site.", "These energies put the crystal 27 meV per atom above its competing phases of other formulas, which is within the functional's error, so it is taken as level with them, which narrows the chemical potentials' range or fixes them.", "At a charge of +1 the defect can capture an electron from the conduction-band bottom, which frees 1.23 eV. The atoms then move, by 12.7 amu^½ Å in mass-weighted distance, and give 0.58 eV to phonons, so the emission peaks at 0.65 eV. Of that relaxation, 0.09 eV is the correction for the cell's size, mostly for the ions' polarisation beyond it. The motion and its forces are only those within the cell. By the forces that set off that motion, the phonons' mean energy is 19 meV, and so the Huang–Rhys factor is 30. That makes the band 0.25 eV wide at half its height in the cold, and 0.42 eV at 300 K. The two states' parabolas cross 0.18 eV up, which is the classical barrier to capture without light. Any error in HSE06's gap passes into these energies. Stiff modes rule the phonons' mean energy, and far softer ones the atoms' motion, so that Huang–Rhys factor can't be trusted. In our tests in GaN, this method's emission peaks were 0.15 to 0.9 eV too low.", "That near the valence-band top, and at so high a charge, (+2/+1) may not lie in the gap at all, given the error of the correction for the cell's size. That near the conduction-band bottom, and at so high a charge, (0/−2) may not lie in the gap at all, given the error of the correction for the cell's size.", "The level (+2/+1) lies inside r²SCAN's own valence band, and would leave the gap if it moved with that edge to HSE06's. The level (0/−2) lies inside r²SCAN's own conduction band, and would leave the gap if it moved with that edge to HSE06's. Only the nearest neighbours are listed, so longer bonds may be left out.", "The remaining notes are on the crystal's structure and ground state.", "Another structure of this formula, one built by analogy in space group I-42d, lies 23 meV per atom below the crystal."], "on_the_method": {"known_error": "This sort of defect wasn't checked systematically, but donors' levels deeper than 0.1 eV were 0.4 eV from measured ones on average, and anion vacancies' 0.6 eV; formation energies were 0.5 eV off for Schottky and Frenkel pairs, nearly all in halides, and a like calculation of neutral oxygen vacancies was 0.8 eV off."}}, "run_times": {"this_property": ["Our DFT code, r²SCAN single point, 2 runs (4 atoms): 5 s (108 k-points) and 7 s (392 k-points) on 4 vCPUs (AMD EPYC).", "Our DFT code, r²SCAN single point with band energies, 2 runs (4 atoms, 108 k-points): 4 s (bands at 3 k-points) and 7 s (bands at 68 k-points) on 4 vCPUs (AMD EPYC).", "Our DFT code, HSE06 single point (4 atoms, 196 k-points): 29 s on 16 vCPUs (Intel Xeon).", "Our DFT code, r²SCAN single point with band energies (4 atoms, 196 k-points, bands at 4 k-points): 8 s on 4 vCPUs (Intel Xeon).", "Our DFT code, r²SCAN DFPT Γ-point phonons, permittivity and Born charges with their ground state (4 atoms, 256 k-points, 864-point k-mesh for the density and further k-points of its own for the field's response): 17 s on 16 vCPUs (AMD EPYC).", "pydefect, finite-size charge corrections, 28 runs: 2 to 3 s each on 4 vCPUs (AMD EPYC), summing to 67 s.", "Its runs, timed or not, include those on the perfect crystal, and any on an element, but not those behind its hull of competing phases."]}}